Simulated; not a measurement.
{"formula": "BaMgS2", "space_group": "Pnma", "property": "orbital make-up of the electronic states", "method": {"name": "r²SCAN+rVV10, with Löwdin's projections of the states", "program": "our DFT code", "known_error": "In our tests on 61 crystals, our DFT code and VASP agreed within 0.05 eV on a centre and 1 point on a share nine times in ten, but another choice of orbitals often changes a share by 10 to 60% of itself, and typically moves a centre by 0.1 eV, or by 0.3 for an early metal's d and 0.7 for a metal's p."}, "notes": ["Our DFT code projects the states on free atoms' orbitals, made orthogonal by Löwdin's method, and our own script averages over energy, so counts and shares are approximate.", "A shell's centre is the mean energy of the middle 80% of its filled states, over all its element's atoms, and its marks are the means around their 10% and 90% points. Its count includes its share of the bonds, so a formally empty shell has one too.", "Energies are from the valence-band top, and states are counted down to −17 eV. A shell may have gaps between its marks, so its centre is a mean and needn't be a level. Weight in a distant band can pull a mark far out, and the centre too.", "The shares of the highest filled and the lowest empty state are means over any states that are degenerate with them. Those within 0.3 eV can differ, since a flatter band nearby can outweigh that state.", "The rest of the states lies in shells that aren't named, such as most elements' outer s, or in no orbital, as between the atoms. Most metals' empty p shells aren't projected on, so their neighbours' counts and shares take in part of that weight.", "The empty d shell of Ba is projected on for the shares, and not for the counts.", "The d shell of Ba is wide enough to take in part of the neighbours' states, so its weight in the filled states can be too high.", "These states are calculated without spin–orbit coupling, which would split Ba 5p.", "The remaining notes are on the crystal's structure and ground state.", "The gap in r²SCAN+rVV10 is typically 20 to 30% too narrow, by our tests."], "values": {"filled_shells": {"Ba 5p": {"electrons_per_atom": 6.0, "centre_eV": -11.73, "lower_mark_eV": -12.5, "upper_mark_eV": -10.6}, "S 3p": {"electrons_per_atom": 5.5, "centre_eV": -1.38, "lower_mark_eV": -2.9, "upper_mark_eV": -0.5}}, "shares_within_0.3_eV_of_the_valence_band_top_percent": {"S 3p": 94, "Ba 5d": 3, "the rest": 3}, "shares_within_0.3_eV_of_the_conduction_band_bottom_percent": {"Ba 5d": 86, "S 3p": 3, "the rest": 11}, "shares_of_the_highest_filled_state_percent": {"S 3p": 95, "Ba 5d": 3, "the rest": 2}, "shares_of_the_lowest_empty_state_percent": {"Ba 5d": 88, "S 3p": 1, "the rest": 11}}, "structure": {"cell": {"a": 7.192, "b": 4.126, "c": 14.019}, "sites": [["Ba", "4c", 0.1885, 0.25, 0.1308], ["Mg", "4c", 0.2917, 0.25, 0.8666], ["S", "4c", 0.0515, 0.25, 0.7421], ["S", "4c", 0.2543, 0.25, 0.4584]], "relaxed_in": "r²SCAN+rVV10", "starting_structure": "a calculated one from the Open Quantum Materials Database"}, "ground_state": {"method": "r²SCAN+rVV10", "program": "our DFT code", "energy_above_hull_meV_per_atom": 19, "magnetic_order": "none"}, "notes_on_the_results": {"notes": ["The highest energy at which Ba 5p holds most of the states is −11.36 eV, with no empty range between that and the next filled states."]}, "run_times": {"this_property": ["Our DFT code, r²SCAN+rVV10 single point with density of states, 2 runs (16 atoms, 72 k-points, 448-point k-mesh for the density of states): 30 to 31 s each on 16 vCPUs (AMD EPYC).", "Of these, the runs added for the analysis of the shells (methods run: r²SCAN+rVV10) used 8.0 vCPU-minutes.", "Of these, the runs added for the analysis of the band edges (methods run: r²SCAN+rVV10) used 8.3 vCPU-minutes.", "A calculation may also rest on runs that weren't added for it."]}}